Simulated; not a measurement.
{"formula": "Ba4Sr2Au", "space_group": "C2/m", "property": "electric field gradients and quadrupole couplings", "method": {"name": "r²SCAN", "program": "dft", "known_error": "In our tests on 74 crystals, none a known magnet or with a U, 83 quadrupole couplings lay typically 10% from the measured ones, but small ones can be far off, and in four salts with nearly degenerate d orbitals Fe's Mössbauer splittings were mostly 1.6 to 3 times too large."}, "notes": ["The gradients are for atoms at rest. Vzz is the tensor's principal value of largest size. A coupling is the size of eQVzz/h, for the isotope's tabulated quadrupole moment Q (Stone, IAEA, INDC(NDS)-0833, 2021). A site's number counts its element's sites in the structure's order. The gradients are calculated with harder PAW data than usual, which can change the gradients at elements other than Au by about a tenth.", "Spin–orbit coupling is left out, which can move the gradients at and beside Au. In our tests it moved some heavy elements' by next to nothing, and Bi's in Bi₂Se₃ by over half.", "The gradients are those of the magnetic state, whose order, uneven filling of the orbitals or slight distortion can give a site a gradient or an asymmetry that the structure's symmetry forbids. Where it makes a site's atoms differ, the largest is given. An NQR line leaves out the hyperfine field of that order, which would split it."], "caution": "Some of these results are doubtful; see the notes after them.", "values": {"sites": {"Ba1": {"Vzz_1e21_V_per_m2": 3.02, "asymmetry": 0.4, "isotope": "137Ba", "quadrupole_coupling_size_MHz": 17.2, "highest_NQR_line_MHz": 8.84}, "Ba2": {"Vzz_1e21_V_per_m2": -1.76, "asymmetry": 0.18, "isotope": "137Ba", "quadrupole_coupling_size_MHz": 10.0, "highest_NQR_line_MHz": 5.04}, "Sr": {"Vzz_1e21_V_per_m2": -4.4, "asymmetry": 0.06, "isotope": "87Sr", "quadrupole_coupling_size_MHz": 32.5, "highest_NQR_line_MHz": 5.41}}}, "structure": {"cell": {"a": 17.053, "b": 4.671, "c": 10.304, "beta": 105.18}, "sites": [["Ba", "4i", 0.1474, 0, 0.535], ["Ba", "4i", 0.4739, 0, 0.1999], ["Sr", "4i", 0.1903, 0, 0.1261], ["Au", "2a", 0, 0, 0]], "relaxed_in": "r²SCAN", "starting_structure": "a calculated one from the Alexandria database"}, "ground_state": {"method": "r²SCAN", "program": "dft", "energy_above_hull_meV_per_atom": 0, "magnetic_order": "ferromagnetic", "kind_of_order_is_decided_in_this_method": false}, "notes_on_the_results": {"notes": ["At Ba1, Ba2 and Sr, a coarser mesh of k-points may change the gradient by up to a quarter, or by 0.04 × 10²¹ V/m² where it is small.", "The remaining notes are on the crystal's structure and ground state.", "The magnetic order is undecided, since a rougher run with opposed spins, which are slight within the atomic spheres, ended near or below parallel spins and wasn't followed up. DFT often gives a metal weak moments that the real one lacks, so this one's may not be real."]}, "run_times": {"this_property": ["r²SCAN single point with electric field gradients, with its SCF unconverged, 4 runs (7 atoms, spin-polarised, 800 eV cutoff): from 11 min (540 k-points) to 41 min (1,120 k-points) on 16 vCPUs (AMD EPYC), summing to 94 min.", "r²SCAN single point with electric field gradients, 2 runs (7 atoms, spin-polarised, 800 eV cutoff): 11 min (540 k-points) and 12 min (1,120 k-points) on 32 vCPUs (AMD EPYC).", "r²SCAN single point (7 atoms, 288 k-points, spin-polarised): 6.8 min on 16 vCPUs (AMD EPYC).", "Together these used 39 vCPU-hours."]}}